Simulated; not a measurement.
{"title": "K dissolved in hexagonal NbN", "series": ["Guests in hexagonal NbN, on the Nb site", "K in conducting nitrides, on a metal's site"], "method": "Plane-wave PAW DFT in our DFT code, in a neutral periodic cell of the ideal crystal, of fixed size, at 0 K, with no zero-point energy or spin–orbit coupling. The learned potential PET-OMat-S 1.0 proposed starting structures, and gives none of the values. r²SCAN relaxed them with quicker settings: a 2×2×2 k-mesh, a smearing of 0.2 eV, coarser grids, larger cores for a host's late metals, and plane waves that fade out around 390 eV. r²SCAN's energies are single points at those structures, on a 6×6×6 mesh (interpolated from a coarser one) with that cutoff at 510 eV and a search for lower electronic and magnetic states, and are extrapolated from a smearing of 0.1 eV to none. PBEsol, RPBE and optB86b-vdW gave single points on the coarse mesh, with spin only where r²SCAN has moments and with those structures stretched to each one's own lattice, and take r²SCAN's correction for the mesh.", "definitions": "A solution energy is that of putting one guest atom in the crystal, and is positive where that costs energy. The guest comes from body-centred cubic K. A removed host atom goes to a reservoir at either of two limits. Each is where the host meets that pure element (body-centred cubic Nb; N₂ gas) or, if that comes first, where the other element's vacancies cost nothing. Each method has its own limits, which are named as in r²SCAN. These are outer bounds, which ignore antisites, the host's other compounds and any that the guest would form. A relaxation volume is by how much the defect would swell the crystal at a fixed shape (which the bulk modulus also assumes), from the cell's pressure. The strain energy is roughly what that swelling would take off the solution energy, and hasn't been taken off. A route's highest saddle includes the making of any vacancy, and so is its activation energy in equilibrium, along its easiest direction. Routes and sites that aren't listed aren't compared, and may be lower.", "known_errors": "These solution energies haven't been checked against measurements. In compounds, activation energies were on average 51% off the measured ones, and 9 of 10 were too high. That misses our mark for the values. In tests, a final mesh 1.6 times as dense moved 9 solution energies by 0.03 eV on average (0.9% of their size, and 0.06 eV at most). Cells of twice the size moved 15 solution energies by 0.05 eV on average (1.4% of their size, and 0.19 eV at most). VASP in our DFT code's place moved 9 solution energies by 0.01 eV on average (0.3% of their size, and 0.03 eV at most).", "doubts": ["Some of these results are doubtful; see the notes after them."], "host": {"name": "hexagonal NbN", "structure": "WC type", "space_group": "P-6m2 (187)", "r²SCAN lattice constants, Å": [2.953, 2.953, 2.876], "r²SCAN bulk modulus, GPa": 332, "supercell": "128 sites, at least 11.5 Å from their images", "formation energy, eV per atom": {"r²SCAN": -1.33, "PBEsol": -1.33, "RPBE": -0.95, "optB86b-vdW": -1.34}, "r²SCAN mean Bader charges, e": {"Nb": 1.59, "N": -1.59}, "r²SCAN chemical potentials, in eV from the pure elements'": {"Nb-rich": {"Nb": 0.0, "N": -2.66}, "N-rich": {"Nb": -2.66, "N": 0.0}}}, "sites": {"on the Nb site": {"solution energy, eV": {"against pure Nb": {"r²SCAN": 6.69, "PBEsol": 6.58, "RPBE": 6.67, "optB86b-vdW": 6.42}, "Nb-rich": {"r²SCAN": 6.69, "PBEsol": 6.58, "RPBE": 6.67, "optB86b-vdW": 6.42}, "N-rich": {"r²SCAN": 4.03, "PBEsol": 3.92, "RPBE": 4.76, "optB86b-vdW": 3.75}}, "agreement": "r²SCAN, PBEsol, RPBE and optB86b-vdW put its value against pure Nb from 6.42 to 6.69 eV, a spread of 4% of r²SCAN's value.", "in r²SCAN": {"guest's nearest atoms' distances, Å": {"N": [2.4, 2.4, 2.4, 2.4, 2.4, 2.4], "Nb": [2.86, 2.86, 2.98, 2.98, 2.98, 2.98, 2.98, 2.98]}, "guest's Bader charge, e": 0.57, "guest's Bader volume, Å³": 11.7, "guest's moment, μB": 0.04, "relaxation volume, Å³": 6.1, "those distances in the perfect crystal, Å": {"N": [2.23, 2.23, 2.23, 2.23, 2.23, 2.23], "Nb": [2.88, 2.88]}, "guest's distance from the site, Å": 0.0, "largest move of a host atom, Å": 0.17, "strain energy of the fixed cell, eV": 0.03, "atoms around the guest (x y z from it, Å)": "N 1.59 -0.92 1.55; N 1.59 -0.92 -1.55; N -1.59 -0.92 1.55; N -1.59 -0.92 -1.55; N 0.00 1.84 -1.55; N 0.00 1.84 1.55; Nb 0.00 0.00 -2.86; Nb 0.00 0.00 2.86; Nb -1.51 -2.57 0.00; Nb 1.47 2.60 0.00; Nb -2.98 -0.03 0.00; Nb -1.47 2.60 0.00; Nb 1.52 -2.57 0.00; Nb 2.98 -0.03 0.00"}}}, "compared": {"Nb-rich": {"each route's highest saddle over the guest on its lowest site, eV": {"by Nb vacancies": {"r²SCAN": 5.94, "PBEsol": 6.05, "RPBE": 5.19, "optB86b-vdW": 5.99}}}, "N-rich": {"each route's highest saddle over the guest on its lowest site, eV": {"by Nb vacancies": {"r²SCAN": 3.29, "PBEsol": 3.39, "RPBE": 3.28, "optB86b-vdW": 3.32}}}}, "notes_on_the_results": {"doubts": ["The final run for the guest on the Nb site fell 0.15 eV into another electronic or magnetic state, and the atoms weren't relaxed again.", "The route by Nb vacancies has doubts, which its own record lists."]}, "run_times": ["r²SCAN relaxation of the perfect supercell, in our DFT code (128 atoms): 78 s on 16 vCPUs (AMD EPYC).", "r²SCAN single points at the full cutoff, on the fine mesh with a search for lower electronic states, and on the coarse mesh, in our DFT code (128 atoms): 542 s on 16 vCPUs (AMD EPYC).", "single points in PBEsol, RPBE, optB86b-vdW, in our DFT code (128 atoms): 111 s on 8 vCPUs (AMD EPYC).", "relaxations of a reference crystal or molecule in each functional, in our DFT code, 8 runs (1 to 2 atoms): 7 to 19 s each on 8 vCPUs (AMD EPYC).", "a search for single sites' forms with the learned potential PET-OMat-S 1.0, which only proposes structures (128 atoms): 60 s on 4 vCPUs (AMD EPYC).", "r²SCAN relaxations of one site, in our DFT code (128 atoms): 115 s on 8 vCPUs (AMD EPYC 9755).", "r²SCAN single points at the full cutoff, on the fine mesh with a search for lower electronic states, and on the coarse mesh, in our DFT code (128 atoms): 65 s on one H100.", "single points in PBEsol, RPBE, optB86b-vdW, in our DFT code (128 atoms): 43 s on one H100."]}